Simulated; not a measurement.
{"formula": "SrZn2Al", "space_group": "Pnma", "property": "orbital make-up of the electronic states", "method": {"name": "r²SCAN, with Löwdin's projections of the states", "program": "our DFT code", "known_error": "In our tests on 61 crystals, our DFT code and VASP agreed within 0.05 eV on a centre and 1 point on a share nine times in ten, but another choice of orbitals often changes a share by 10 to 60% of itself, and typically moves a centre by 0.1 eV, or by 0.3 for an early metal's d and 0.7 for a metal's p."}, "notes": ["Our DFT code projects the states on free atoms' orbitals, made orthogonal by Löwdin's method, and our own script averages over energy, so counts and shares are approximate.", "A shell's centre is the mean energy of the middle 80% of its filled states, over all its element's atoms, and its marks are the means around their 10% and 90% points. Its count includes its share of the bonds, so a formally empty shell has one too.", "In our tests against measurement (in arXiv:1505.05245 and arXiv:2007.11150), r²SCAN put the d states of Zn and Cd 1.6 to 3.2 eV too high.", "Energies are from the Fermi level, and states are counted down to −17 eV. A shell may have gaps between its marks, so its centre is a mean and needn't be a level. Weight in a distant band can pull a mark far out, and the centre too.", "Densities of states are of both spins, and are converged to about 5%, except beside narrow peaks and in dips. Those at the Fermi level are averaged over about 0.1 eV, so beside a steep edge they take in its tail.", "The rest of the states lies in shells that aren't named, such as most elements' outer s, or in no orbital, as between the atoms. Most metals' empty p shells aren't projected on, so their neighbours' counts and shares take in part of that weight.", "The empty d shell of Sr is projected on for the shares, and not for the counts.", "The d shell of Sr is wide enough to take in part of the neighbours' states, so its weight at the Fermi level can be too high."], "values": {"filled_shells": {"Zn 3d": {"electrons_per_atom": 10.0, "centre_eV": -7.55, "lower_mark_eV": -8.0, "upper_mark_eV": -7.1}, "Al 3p": {"electrons_per_atom": 3.1, "centre_eV": -2.48, "lower_mark_eV": -6.6, "upper_mark_eV": -0.5}}, "states_at_the_fermi_level_per_eV_per_atom": 0.38, "mean_states_per_eV_per_atom_in_ranges_from_the_fermi_level": {"−1.5 to 0 eV": 0.45, "−0.3 to 0 eV": 0.41, "0 to 0.3 eV": 0.36, "0 to 1.5 eV": 0.35}, "shares_at_the_fermi_level_percent": {"Sr 4d": 40, "Al 3p": 25, "Zn 3d": 1, "the rest": 34}, "states_at_the_fermi_level_per_eV_per_atom_of_its_element": {"Sr 4d": 0.6, "Zn 3d": 0.008, "Al 3p": 0.38}}, "structure": {"cell": {"a": 7.279, "b": 4.182, "c": 11.714}, "sites": [["Sr", "4c", 0.2435, 0.25, 0.2015], ["Zn", "4c", 0.0659, 0.25, 0.9245], ["Zn", "4c", 0.2545, 0.25, 0.4826], ["Al", "4c", 0.4342, 0.25, 0.9234]], "relaxed_in": "r²SCAN", "starting_structure": "a calculated one from the Alexandria database"}, "ground_state": {"method": "r²SCAN", "program": "our DFT code", "energy_above_hull_meV_per_atom": 41, "magnetic_order": "none"}, "notes_on_the_results": {"notes": ["Within 1.5 eV of the Fermi level the density of states, per eV and atom and averaged over about 0.1 eV, is highest (0.50) at −1.30 eV. Within 1.5 eV of the Fermi level it is lowest (0.22) at +0.55 eV."]}, "run_times": {"this_property": ["Our DFT code, r²SCAN single point with density of states, 2 runs (16 atoms, 135 k-points, 864-point k-mesh for the density of states): 45 to 52 s each on 16 vCPUs (AMD EPYC).", "Of these, the runs added for the analysis of the shells (methods run: r²SCAN) used 14 vCPU-minutes.", "Of these, the runs added for the analysis of the Fermi level (methods run: r²SCAN) used 12 vCPU-minutes.", "A calculation may also rest on runs that weren't added for it."]}}